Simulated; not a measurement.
{"formula": "RbGdHgSe3", "space_group": "Cmcm", "property": "magnetic ordering temperature, exchange couplings and magnons", "method": {"name": "r²SCAN+rVV10 fit to collinear orders' energies, with a classical Monte Carlo", "program": "The DFT code and UppASD 6.0.2", "known_error": "Our tests had too few crystals with such spins to give its error."}, "notes": ["The couplings are from the energies of collinear orders, with the relaxed crystal held. 12 runs were made, in cells of up to 24 atoms. The k-meshes have 12 to 24 points.", "The Curie–Weiss temperature is much rougher than an ordering temperature, and can have the wrong sign where couplings compete.", "A coupling's neighbours are the number of such pairs that an atom of its first site has, on average.", "With the same couplings, quantum spins S would have mean-field and Curie–Weiss temperatures (S + 1)/S times as large as these classical ones.", "The model leaves out the spins' dipolar energy, which matters where they order at a few kelvin.", "The values leave out spin–orbit coupling.", "The remaining notes are on the crystal's structure and ground state.", "The gap in r²SCAN+rVV10 is typically 20 to 30% too narrow, by our tests.", "r²SCAN+rVV10 can choose the wrong magnetic order, or give one to a crystal that really has none."], "caution": "Some of these results are doubtful; see the notes after them.", "values": {"neel_temperature_K": 2.6, "mean_field_temperature_K": 6.6, "curie_weiss_temperature_K": -7.4, "model_keeps_the_order": true, "magnon_bandwidth_meV": 0.48, "fastest_magnon_speed_km_per_s": 0.25, "mean_spins_with_what_they_induce_μB": {"Gd": 7.0}, "chief_couplings": [{"pair": "Gd–Gd", "distance_Å": 4.26, "neighbours": 2, "spins": "opposed", "J_meV": -0.55}, {"pair": "Gd–Gd", "distance_Å": 5.53, "neighbours": 2, "spins": "opposed", "J_meV": -0.35}, {"pair": "Gd–Gd", "distance_Å": 6.98, "neighbours": 4, "spins": "parallel", "J_meV": -0.03}]}, "structure": {"cell": {"a": 4.255, "b": 15.072, "c": 11.068}, "sites": [["Rb", "4c", 0, 0.254, 0.25], ["Gd", "4a", 0, 0, 0], ["Hg", "4c", 0, 0.5462, 0.25], ["Se", "4c", 0, 0.9326, 0.25], ["Se", "8f", 0, 0.3708, 0.5446]], "relaxed_in": "r²SCAN+rVV10", "starting_structure": "a calculated one, made by putting other elements into a structure from the Materials Project or the Crystallography Open Database and relaxing it with the learned potential PET-OMat"}, "ground_state": {"method": "r²SCAN+rVV10", "program": "dft", "energy_above_hull_meV_per_atom": 4, "magnetic_order": "antiferromagnetic"}, "notes_on_the_results": {"notes": ["They are fitted to E = −Σ J e·e over pairs of unit vectors, so a positive J favours parallel spins. There are 4 couplings, out to 7.8 Å, which take in those of longer bonds. Of the couplings, 1 is too small to tell from none, and taken as none. The model lacks a coupling between spins two steps apart along a row of neighbours, at 8.5 Å, which no order in a merely doubled cell can show. The fit misses the energies by 0.04 meV per spin, where those energies span 1.8 meV per spin. So large a misfit could hide weak couplings that matter, so the results are rough.", "All of one atom's couplings add up to: Gd +1.70 meV. In such a sum each counts as positive where it favours this order. In the model, parallel spins lie 1.8 meV per spin above this order, with the structure held.", "In the model this order is stable against every small turn, so no spiral, canting or other order lies lower. But the coupling that the model lacks, two steps along a row, can turn such an order into a spiral, and usually lowers the ordering temperature. So a spiral isn't ruled out for the crystal.", "In one direction its order has next to no stiffness, since its layers or chains are hardly coupled or since couplings cancel, and a lone layer or chain of such spins never quite orders. So the Monte Carlo's figure is only an estimate: the temperature at which the order spreads across the finite sample that was simulated, or across one of its layers. Whether and where the real crystal orders would depend on its anisotropy and on quantum fluctuations, which are left out.", "The magnons are from linear spin-wave theory without anisotropy. The long waves' speed in the slowest direction couldn't be settled."]}, "run_times": {"this_property": ["r²SCAN+rVV10 single point, 7 runs (24 atoms, spin-polarised): from 11 s (12 k-points) to 27 s (15 k-points) on 16 vCPUs, summing to 2.1 min.", "r²SCAN+rVV10 single point, 5 runs (spin-polarised): from 42 s (12 atoms, 24 k-points) to 96 s (24 atoms, 12 k-points) on 4 vCPUs (Intel Xeon), summing to 5.9 min.", "UppASD, classical Heisenberg Monte Carlo temperature scan with the model's ground state and spin waves (4 spins and 16 couplings per cell, supercells of some thousands of spins): 49 s on 16 vCPUs (AMD EPYC).", "Together these used 70 vCPU-minutes."]}}